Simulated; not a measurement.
{"formula": "LiTlPaSe3", "space_group": "P2_1/m", "property": "magnetic ordering temperature, exchange couplings and magnons", "method": {"name": "r²SCAN linear response, with a classical Monte Carlo", "program": "The DFT code and UppASD 6.0.2", "known_error": "Our tests had too few crystals with such spins to give its error."}, "notes": ["These values belong to the calculated collinear order, which may well not be the real one, and another order would have others.", "The spins are turned slightly, with all the electrons free to relax, and the energy is mapped on E = −Σ J e·e over pairs of unit vectors, so a positive J favours parallel spins.", "The response is on a k-mesh of 48 points, with 252 empty bands and a smearing of 0.05 eV.", "The Curie–Weiss temperature is much rougher than an ordering temperature, and can have the wrong sign where couplings compete.", "With the same couplings, quantum spins S would have mean-field and Curie–Weiss temperatures (S + 1)/S times as large as these classical ones.", "The remaining notes are on the crystal's structure and ground state.", "Few compounds of Pa have been made, so a missing competing phase is likelier than usual.", "A partly filled 5f shell has several states in r²SCAN, and a calculation can end in one that is up to 0.1 eV per atom above the lowest, with another gap and another ranking of the magnetic orders.", "r²SCAN puts the filled 5f levels of protactinium too high and the empty ones too low, so the real gap may be much wider than r²SCAN's.", "With spin–orbit coupling a gap in r²SCAN+rVV10 is usually too narrow, so it needn't be nearer the real one than the gap without.", "r²SCAN+rVV10 can choose the wrong magnetic order, or give one to a crystal that really has none."], "caution": "Some of these results are doubtful; see the notes after them.", "structure": {"cell": {"a": 8.896, "b": 4.255, "c": 9.257, "beta": 103.57}, "sites": [["Li", "2e", 0.0784, 0.25, 0.0923], ["Tl", "2e", 0.1956, 0.25, 0.7517], ["Pa", "2e", 0.6782, 0.25, 0.6592], ["Se", "2e", 0.1198, 0.25, 0.3757], ["Se", "2e", 0.5456, 0.25, 0.3374], ["Se", "2e", 0.7914, 0.25, 0.9655]], "relaxed_in": "r²SCAN+rVV10", "starting_structure": "a calculated one from the Alexandria database"}, "values": {"neel_temperature_K": null}, "ground_state": {"method": "r²SCAN+rVV10", "program": "dft", "energy_above_hull_meV_per_atom": 38, "magnetic_order": "antiferromagnetic"}, "notes_on_the_results": {"notes": ["Because of the f moments of Pa, none of the figures below is given as a value.", "In this calculation it is an insulator. Its spins are Pa 1.01 μB, with what they induce around them. Spin–orbit coupling is left out, and the functional describes the f moments of Pa badly, so what follows may be far from the truth.", "The chief couplings in meV, each with the first atom's number of such neighbours and how their spins lie: Pa–Pa −0.60 (2 at 4.25 Å, opposed), +0.50 (2 at 4.35 Å, half opposed), +0.07 (2 at 7.34 Å, half opposed), +0.19 (2 at 7.42 Å, half opposed), −0.04 (2 at 8.51 Å, parallel), +0.04 (4 at 9.86 Å, opposed), −0.04 (2 at 10.00 Å, half opposed).", "All of one atom's couplings add up to: Pa +1.03 meV. In such a sum each counts as positive where it favours this order. The model fades them out between 7 and 14 Å, and each sum is of the faded ones, though the chief couplings are given whole. Pairs that the crystal's symmetry relates have different couplings in this order, which no Heisenberg model on a rigid lattice would give. The couplings are therefore averaged, and then add up to: Pa +1.00 meV. In the model, parallel spins lie 0.37 meV per spin above this order, with the structure held.", "Cooled in UppASD, the model ends in a spiral or canted state, 0.15 meV per spin below this order. That gain is 23.4% of the cooled state's energy. In that state the Pa–Pa pairs at 4.35 Å that are parallel in this order have a mean cosine of −0.09, and the Pa–Pa pairs at 4.35 Å that are opposed in this order have a mean cosine of −0.09. That is for the averaged couplings. With those that were calculated, a small turn lowers this order's energy markedly, so a canted state or another order may lie lower.", "In a classical Monte Carlo (UppASD) the cooled state orders at 1.9 K, against 5.0 K in mean field. That state isn't the collinear order that was calculated. Couplings from small turns may not hold so far from the calculated order, so they suggest only that turning some spins would lower it. In one direction its order has next to no stiffness, since its layers or chains are hardly coupled or since couplings cancel, and a lone layer or chain of such spins never quite orders. So the Monte Carlo's figure is only an estimate: the temperature at which the order spreads across the finite sample that was simulated, or across one of its layers. Whether and where the real crystal orders would depend on its anisotropy and on quantum fluctuations, which are left out. The Curie–Weiss temperature is +1.00 K for these classical spins.", "In our tests this response put near neighbours' couplings up to about 4 meV too far in favour of the order that it started from. With couplings as weak as these, that can decide whether the order is stable, and raise its temperature and its magnons' energies and speeds.", "The remaining notes are on the crystal's structure and ground state.", "The ground state's moments on protactinium are the spins alone, without the orbital moments that spin–orbit coupling brings. The real moments on protactinium, and their order, may be quite different, or they may vanish.", "The ground state's band edges weren't searched for again with spin–orbit coupling, so its gap with that may be too wide."]}, "run_times": {"this_property": ["r²SCAN single point (24 atoms, 24 k-points, spin-polarised, light settings): 25 s on 16 vCPUs (Intel Xeon).", "r²SCAN single point with exchange couplings (24 atoms, 48 k-points, spin-polarised): 23 min on 32 vCPUs (Intel Xeon).", "UppASD, classical Heisenberg Monte Carlo temperature scan with the model's ground state (4 spins and 128 couplings per cell, supercells of some thousands of spins): 29 s on 16 vCPUs (Intel Xeon).", "Together these used 12 vCPU-hours."]}}